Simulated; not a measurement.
{"formula": "K3CdB5O10", "space_group": "P2_1/c", "property": "relaxed structure and ground state", "method": {"name": "RPBE", "program": "dft", "in_general": "The crystal is relaxed with density functional theory in a plane-wave PAW code, using RPBE, a GGA functional, with spin. DFT starts from a learned potential's guess (PET-MAD or PET-OMat) where that lies near the starting structure, and from the starting structure too where the guess goes far. A few collinear magnetic orders are tried wherever a moment survives, and the relaxation keeps the starting symmetry unless such an order lowers it. All this is at 0 K, for perfectly ordered crystals, without zero-point energy, spin–orbit coupling, a Hubbard U or long-range dispersion forces."}, "values": {"volume_Å3_per_atom": 15.91, "density_g_per_cm3": 2.44, "formation_energy_eV_per_atom": -2.138, "band_gap_eV": 3.62, "least_direct_gap_eV": 3.7, "magnetic_order": "none"}, "structure": {"cell": {"a": 8.075, "b": 20.062, "c": 8.702, "beta": 120.95}, "sites": [["K", "4e", 0.189, 0.0753, 0.1203], ["K", "4e", 0.1856, 0.0782, 0.6435], ["K", "4e", 0.2368, 0.7509, 0.0917], ["Cd", "4e", 0.3072, 0.6062, 0.3726], ["B", "4e", 0.1127, 0.1991, 0.3353], ["B", "4e", 0.3588, 0.2113, -0.0376], ["B", "4e", 0.31, 0.5832, 1.018], ["B", "4e", 0.3118, 0.5842, 0.7334], ["B", "4e", 0.47, 0.1664, 0.5176], ["O", "4e", 0.1629, 0.2322, 0.8619], ["O", "4e", 0.0755, 0.6833, 0.2654], ["O", "4e", 0.2589, 0.1511, 0.4147], ["O", "4e", 0.2384, 0.5565, 0.1158], ["O", "4e", 0.2455, 0.5567, 0.8438], ["O", "4e", 0.2408, 0.5579, 0.567], ["O", "4e", 0.3937, 0.1447, -0.018], ["O", "4e", 0.5031, 0.2399, 0.5338], ["O", "4e", 0.4389, 0.6365, 0.0788], ["O", "4e", 0.4432, 0.6367, 0.7992]], "relaxed_in": "RPBE", "starting_structure": "a measured one from the Crystallography Open Database", "before_relaxation": {"space_group": "P2_1/c", "cell": {"a": 7.671, "b": 19.177, "c": 8.287, "beta": 120.98}, "sites": [["K", "4e", 0.1346, 0.0781, 0.1411], ["K", "4e", 0.1557, 0.0655, 0.7015], ["K", "4e", 0.2741, 0.7474, 0.0544], ["Cd", "4e", 0.3726, 0.5973, 0.3479], ["B", "4e", 0.0626, 0.1896, 0.3656], ["B", "4e", 0.309, 0.2165, 0.0004], ["B", "4e", 0.3367, 0.5742, 0.9767], ["B", "4e", 0.3502, 0.5694, 0.6865], ["B", "4e", 0.4313, 0.1584, 0.5632], ["O", "4e", 0.108, 0.2398, 0.8995], ["O", "4e", 0.1278, 0.6717, 0.2573], ["O", "4e", 0.213, 0.1415, 0.4584], ["O", "4e", 0.2631, 0.5475, 0.0768], ["O", "4e", 0.2666, 0.5473, 0.794], ["O", "4e", 0.2968, 0.5353, 0.5273], ["O", "4e", 0.3392, 0.1478, 0.0156], ["O", "4e", 0.4624, 0.2343, 0.5782], ["O", "4e", 0.4744, 0.6282, 0.0375], ["O", "4e", 0.4754, 0.6268, 0.7457]]}}, "measured": ["The calculation began from the structure of COD 1563216 (Yu et al., Journal of Solid State Chemistry, 2011, doi:10.1016/j.jssc.2011.05.007)."], "notes_on_the_results": {"notes": ["Relaxed K₃CdB₅O₁₀: space group P2_1/c, 76 atoms in the primitive cell, 15.91 Å³ per atom, 2.44 g/cm³", "Neighbours: K1 has 6 O at 2.77 to 3.18 Å [1 more O at 3.52 Å]. K2 has 6 O (5 at 2.76 to 3.01 and 1 at 3.57 Å) [2 more O at 3.68 to 3.72 Å]. K3 has 7 O (6 at 2.77 to 2.85 and 1 at 3.47 Å) [1 more O at 3.61 Å]. Cd has 4 O (1 at 2.21, 1 at 2.23 and 2 at 2.24 Å) [CdO₄ tetrahedron, angles 98 to 122°]. B1, B2, B3 and B4 have 3 O at 1.34 to 1.43 Å. B5 has 4 O (2 at 1.49 and 2 at 1.50 Å). O1 has 2 B at 1.42 Å (121° apart) and 1 K at 3.47 Å. O2, O4, O6 and O7 have 1 B at 1.34 to 1.36 Å, 1 Cd at 2.21 to 2.24 Å (B–O–Cd 119 to 149°) and 2 K at 2.76 to 3.01 Å. O3, O8, O9 and O10 have 2 B at 1.39 to 1.50 Å (125 to 126° apart) and 2 K at 2.77 to 3.05 Å. O5 has 2 B at 1.43 Å (121° apart) and 2 K at 3.18 and 3.57 Å. The shortest K–B distance is 3.35 Å and K–Cd 3.65 Å.", "DFT ends in this structure from a learned potential's guess, which lay near the starting structure.", "Formation energy: −2.138 eV per atom, from bcc K (space group Im-3m), hcp Cd (space group P6_3/mmc), α-rhombohedral B (space group R-3m) and O₂ molecules.", "Magnetism: no moments survive from a start with parallel spins.", "Band gap (RPBE): 3.62 eV, indirect, from a point near k = (0.24, 0, −0.45) to Γ. The least direct gap is 3.70 eV, at Γ. Here k is in the reciprocal axes of the conventional cell."]}, "run_times": {"this_calculation": ["The learned potential PET-MAD, first guess at the structure, which DFT may not use (76 atoms): 24 s on 4 vCPUs (Intel Xeon).", "RPBE single point, 2 runs (76 atoms): 22 s (48 k-points) and 31 s (10 k-points, spin-polarised) on 16 vCPUs (AMD EPYC).", "RPBE relaxation, 2 runs (76 atoms, 10 k-points): 37 s (2 steps) and 45 s (13 steps) on 16 vCPUs (AMD EPYC).", "RPBE single point with band energies, 3 runs (76 atoms, 10 k-points): from 14 s (bands at 11 k-points) to 66 s (bands at 55 k-points) on 16 vCPUs (AMD EPYC), summing to 1.7 min.", "Together these used 64 vCPU-minutes."]}}